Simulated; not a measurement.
{"formula": "Mg5Pd4In4", "space_group": "I4/m", "property": "electric field gradients and quadrupole couplings", "method": {"name": "r²SCAN", "program": "our DFT code", "known_error": "In our tests on 74 crystals, 83 quadrupole couplings of various elements lay typically 10% from the measured ones, and within 25% four times in five, though small ones can be far off."}, "notes": ["The gradients are for atoms at rest. Vzz is the tensor's principal value of largest size. A coupling is the size of eQVzz/h, for the isotope's tabulated quadrupole moment Q (Stone, IAEA, INDC(NDS)-0833, 2021). A site's number counts its element's sites in the structure's order.", "Spin–orbit coupling is left out, which can move the gradients at and beside In. In our tests it moved some heavy elements' by next to nothing, and Bi's in Bi₂Se₃ by over half.", "The gradient at Pd is what is left of large parts that cancel. In our repeats of gradients over 0.3 × 10²¹ V/m² that passed our other checks, our DFT code's and VASP's sizes differed by over a quarter at 3 of 36 sites of Pd and 12 of 55 of Pt."], "caution": "Some of these results are doubtful; see the notes after them.", "values": {"sites": {"Mg1": {"Vzz_1e21_V_per_m2": 1.92, "asymmetry": 0.0, "isotope": "25Mg", "quadrupole_coupling_size_MHz": 9.26, "highest_NQR_line_MHz": 2.78}, "Mg2": {"Vzz_1e21_V_per_m2": -0.88, "asymmetry": 0.85, "isotope": "25Mg", "quadrupole_coupling_size_MHz": 4.25, "highest_NQR_line_MHz": 1.15}, "Pd": {"Vzz_1e21_V_per_m2": -1.96, "asymmetry": 0.62, "isotope": "105Pd", "quadrupole_coupling_size_MHz": 31.3, "highest_NQR_line_MHz": 8.81}, "In": {"Vzz_1e21_V_per_m2": 16.5, "asymmetry": 0.29, "Vzz_axis": "at right angles to c", "isotope": "115In", "quadrupole_coupling_size_MHz": 309, "highest_NQR_line_MHz": 51.1}}}, "structure": {"cell": {"a": 10.586, "c": 4.482}, "sites": [["Mg", "2a", 0, 0, 0], ["Mg", "8h", 0.3123, 0.4101, 0], ["Pd", "8h", 0.0903, 0.231, 0], ["In", "8h", 0.1266, 0.6351, 0]], "relaxed_in": "r²SCAN", "starting_structure": "a calculated one from the Alexandria database"}, "ground_state": {"method": "r²SCAN", "program": "our DFT code", "energy_above_hull_meV_per_atom": 56, "magnetic_order": "none"}, "notes_on_the_results": {"notes": ["By Löwdin's projections, In's p orbital along the axis of Vzz holds 0.68 electrons, and the two across it 0.90 each on average. These counts move charge from anions to cations, so they compare only between sites with like neighbours, and to about 0.03 electron. In our tests such counts followed large changes of a gradient, but not always those of about 10%.", "At Mg1, Mg2 and Pd, a coarser mesh of k-points may change the gradient by up to a quarter, or by 0.04 × 10²¹ V/m² where it is small.", "Where the asymmetry is near 1, Vzz's sign and axis say little.", "The remaining notes are on the crystal's structure and ground state.", "The crystal's relaxation moved far from the starting structure."]}, "run_times": {"this_property": ["Our DFT code, r²SCAN single point with electric field gradients, 2 runs (13 atoms): 14 s (375 k-points) and 28 s (1,029 k-points) on 16 vCPUs (Intel Xeon).", "Our DFT code, r²SCAN single point (13 atoms, 375 k-points): 9 s on 16 vCPUs (AMD EPYC).", "Together these used 14 vCPU-minutes."]}}